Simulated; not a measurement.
{"formula": "CrNi3Sb4", "space_group": "P-3m1", "property": "orbital make-up of the electronic states", "method": {"name": "r²SCAN, with Löwdin's projections of the states", "program": "our DFT code", "known_error": "In our tests on 61 crystals, our DFT code and VASP agreed within 0.05 eV on a centre and 1 point on a share nine times in ten, but another choice of orbitals often changes a share by 10 to 60% of itself, and typically moves a centre by 0.1 eV, or by 0.3 for an early metal's d and 0.7 for a metal's p."}, "notes": ["Our DFT code projects the states on free atoms' orbitals, made orthogonal by Löwdin's method, and our own script averages over energy, so counts and shares are approximate.", "A shell's centre is the mean energy of the middle 80% of its filled states, over all its element's atoms, and its marks are the means around their 10% and 90% points. Its count includes its share of the bonds, so a formally empty shell has one too.", "Energies are from the Fermi level, and states are counted down to −12 eV, or −17 for Cr 3d, Sb 5s and Sb 5p. A shell may have gaps between its marks, so its centre is a mean and needn't be a level. Weight in a distant band can pull a mark far out, and the centre too.", "Densities of states are of both spins, and are converged to about 5%, except beside narrow peaks and in dips. Those at the Fermi level are averaged over about 0.1 eV, so beside a steep edge they take in its tail.", "The rest of the states lies in shells that aren't named, such as most elements' outer s, or in no orbital, as between the atoms. Most metals' empty p shells aren't projected on, so their neighbours' counts and shares take in part of that weight.", "These states are calculated without spin–orbit coupling, which would split Sb 5p.", "The remaining notes are on the crystal's structure and ground state.", "r²SCAN puts the magnetic metals Cr, Fe and Co too low in energy beside many of their compounds, so one that has been made can seem unstable, most of all where that element is among its competing phases.", "r²SCAN can give a metal moments that are too large, or that the real one lacks, and can choose the wrong order."], "caution": "The crystal's structure or ground state is in some doubt; see the notes after the results.", "values": {"filled_shells": {"Cr 3d": {"electrons_per_atom": 5.0, "centre_eV": -2.15, "lower_mark_eV": -4.4, "upper_mark_eV": -0.8}, "Ni 3d": {"electrons_per_atom": 8.9, "centre_eV": -2.34, "lower_mark_eV": -3.8, "upper_mark_eV": -1.1}, "Sb 5s": {"electrons_per_atom": 1.7, "centre_eV": -9.96, "lower_mark_eV": -11.9, "upper_mark_eV": -5.2}, "Sb 5p": {"electrons_per_atom": 3.5, "centre_eV": -3.86, "lower_mark_eV": -6.9, "upper_mark_eV": -1.1}}, "states_at_the_fermi_level_per_eV_per_atom": 0.45, "mean_states_per_eV_per_atom_in_ranges_from_the_fermi_level": {"−1.5 to 0 eV": 0.68, "−0.3 to 0 eV": 0.45, "0 to 0.3 eV": 0.5, "0 to 1.5 eV": 0.45}, "shares_at_the_fermi_level_percent": {"Ni 3d": 38, "Sb 5p": 34, "Cr 3d": 14, "Sb 5s": 7, "the rest": 6}, "states_at_the_fermi_level_per_eV_per_atom_of_its_element": {"Cr 3d": 0.52, "Ni 3d": 0.46, "Sb 5s": 0.067, "Sb 5p": 0.31}}, "structure": {"cell": {"a": 3.979, "c": 10.576}, "sites": [["Cr", "1a", 0, 0, 0], ["Ni", "1b", 0, 0, 0.5], ["Ni", "2c", 0, 0, 0.2572], ["Sb", "2d", "1/3", "2/3", 0.1457], ["Sb", "2d", "1/3", "2/3", 0.6199]], "relaxed_in": "r²SCAN", "starting_structure": "a calculated one from the Materials Project"}, "ground_state": {"method": "r²SCAN", "program": "our DFT code", "energy_above_hull_meV_per_atom": 21, "magnetic_order": "ferromagnetic", "kind_of_order_is_decided_in_this_method": false}, "notes_on_the_results": {"notes": ["Within 1.5 eV of the Fermi level the density of states, per eV and atom and averaged over about 0.1 eV, is highest (1.91) at the lower end of that range. Within 1.5 eV of the Fermi level it is lowest (0.38) at +1.40 eV.", "The remaining notes are on the crystal's structure and ground state.", "The magnetic order is undecided, since the lowest states are too close to rank with confidence."]}, "run_times": {"this_property": ["Our DFT code, r²SCAN single point with density of states (8 atoms, 400 k-points, 2,527-point k-mesh for the density of states, spin-polarised): 39 s on 16 vCPUs (Intel Xeon)."]}}